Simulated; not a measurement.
{"formula": "Fe3Rh2Pd", "space_group": "P4/mmm", "property": "band gap", "method": {"name": "HSE06, without phonons or spin–orbit coupling", "program": "dft", "known_error": "In our tests HSE06 closed several narrow gaps, of up to 0.3 eV, and an optical one of 0.75 eV. A zero can also be false where the real crystal has a lower symmetry."}, "notes": ["The remaining notes are on the crystal's structure and ground state.", "r²SCAN puts the magnetic metals Cr, Fe and Co too low in energy beside many of their compounds, so one that has been made can seem unstable, most of all where that element is among its competing phases.", "r²SCAN can give a metal moments that are too large, or that the real one lacks, and can choose the wrong order."], "caution": "The crystal's structure or ground state is in some doubt; see the notes after the results.", "values": {"band_gap_eV": 0.0}, "structure": {"cell": {"a": 2.877, "c": 9.876}, "sites": [["Fe", "1a", 0, 0, 0], ["Fe", "2g", 0, 0, 0.3237], ["Rh", "2h", 0.5, 0.5, 0.1605], ["Pd", "1d", 0.5, 0.5, 0.5]], "relaxed_in": "r²SCAN", "starting_structure": "a calculated one from the Alexandria database"}, "ground_state": {"method": "r²SCAN", "program": "dft", "energy_above_hull_meV_per_atom": 54, "band_gap_eV": 0.0, "magnetic_order": "ferromagnetic", "kind_of_order_is_decided_in_this_method": false}, "notes_on_the_results": {"notes": ["Neither spin has a gap at the Fermi level in HSE06.", "The remaining notes are on the crystal's structure and ground state.", "The magnetic order is undecided, since the lowest states are too close to rank with confidence.", "The ground state leaves out spin–orbit coupling, which is strong on Rh, and can change or remove the moments, and with them the order and any gap."]}, "run_times": {"this_property": ["HSE06 single point with band energies (6 atoms, 200 k-points, bands at 6 k-points, spin-polarised): 26 s on 16 vCPUs (AMD EPYC).", "HSE06 single point (6 atoms, 200 k-points, spin-polarised): 21 s on 16 vCPUs (AMD EPYC).", "Together these used 13 vCPU-minutes."]}}